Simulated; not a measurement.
{"formula": "Ba2Ag4Sb3As", "space_group": "P-4m2", "property": "orbital make-up of the electronic states", "method": {"name": "r²SCAN+rVV10, with Löwdin's projections of the states", "program": "our DFT code", "known_error": "In our tests on 61 crystals, our DFT code and VASP agreed within 0.05 eV on a centre and 1 point on a share nine times in ten, but another choice of orbitals often changes a share by 10 to 60% of itself, and typically moves a centre by 0.1 eV, or by 0.3 for an early metal's d and 0.7 for a metal's p."}, "notes": ["Our DFT code projects the states on free atoms' orbitals, made orthogonal by Löwdin's method, and our own script averages over energy, so counts and shares are approximate.", "A shell's centre is the mean energy of the middle 80% of its filled states, over all its element's atoms, and its marks are the means around their 10% and 90% points. Its count includes its share of the bonds, so a formally empty shell has one too.", "Energies are from the Fermi level, and states are counted down to −12 eV, or −17 for Ba 5p, Sb 5s, Sb 5p, As 4s and As 4p. A shell may have gaps between its marks, so its centre is a mean and needn't be a level. Weight in a distant band can pull a mark far out, and the centre too.", "Densities of states are of both spins, and are converged to about 5%, except beside narrow peaks and in dips. Those at the Fermi level are averaged over about 0.1 eV, so beside a steep edge they take in its tail.", "The rest of the states lies in shells that aren't named, such as most elements' outer s, or in no orbital, as between the atoms. Most metals' empty p shells aren't projected on, so their neighbours' counts and shares take in part of that weight.", "The empty d shell of Ba is projected on for the shares, and not for the counts.", "The d shell of Ba is wide enough to take in part of the neighbours' states, so its weight at the Fermi level can be too high.", "These states are calculated without spin–orbit coupling, which would split Ba 5p and Sb 5p."], "structure": {"cell": {"a": 4.792, "c": 11.281}, "sites": [["Ba", "2g", 0, 0.5, 0.2531], ["Ag", "1a", 0, 0, 0], ["Ag", "1b", 0.5, 0.5, 0], ["Ag", "2g", 0, 0.5, 0.6225], ["Sb", "1c", 0.5, 0.5, 0.5], ["Sb", "2g", 0, 0.5, 0.8652], ["As", "1d", 0, 0, 0.5]], "relaxed_in": "r²SCAN+rVV10", "starting_structure": "a calculated one from the Alexandria database"}, "values": {"filled_shells": {"Ba 5p": {"electrons_per_atom": 6.0, "centre_eV": -13.64, "lower_mark_eV": -13.8, "upper_mark_eV": -13.2}, "Ag 4d": {"electrons_per_atom": 9.8, "centre_eV": -4.89, "lower_mark_eV": -5.6, "upper_mark_eV": -3.7}, "Sb 5s": {"electrons_per_atom": 1.8, "centre_eV": -9.32, "lower_mark_eV": -10.3, "upper_mark_eV": -4.4}, "Sb 5p": {"electrons_per_atom": 4.2, "centre_eV": -2.53, "lower_mark_eV": -5.5, "upper_mark_eV": -0.5}, "As 4s": {"electrons_per_atom": 1.9, "centre_eV": -10.62, "lower_mark_eV": -11.7, "upper_mark_eV": -4.9}, "As 4p": {"electrons_per_atom": 4.0, "centre_eV": -2.76, "lower_mark_eV": -5.9, "upper_mark_eV": -0.6}}, "states_at_the_fermi_level_per_eV_per_atom": 0.37, "mean_states_per_eV_per_atom_in_ranges_from_the_fermi_level": {"−1.5 to 0 eV": 0.5, "−0.3 to 0 eV": 0.44, "0 to 0.3 eV": 0.31, "0 to 1.5 eV": 0.18}, "shares_at_the_fermi_level_percent": {"Sb 5p": 52, "As 4p": 15, "Ba 5d": 12, "Ag 4d": 12, "Sb 5s": 2, "As 4s": 1, "the rest": 5}, "states_at_the_fermi_level_per_eV_per_atom_of_its_element": {"Ba 5d": 0.23, "Ag 4d": 0.11, "Sb 5s": 0.021, "Sb 5p": 0.63, "As 4s": 0.039, "As 4p": 0.56}}, "ground_state": {"method": "r²SCAN+rVV10", "program": "our DFT code", "energy_above_hull_meV_per_atom": 23, "magnetic_order": "none"}, "notes_on_the_results": {"notes": ["Within 1.5 eV of the Fermi level the density of states, per eV and atom and averaged over about 0.1 eV, is highest (0.67) at the lower end of that range. Within 1.5 eV of the Fermi level it is lowest (0.12) at +0.75 eV."]}, "run_times": {"this_property": ["Our DFT code, r²SCAN+rVV10 single point with density of states, 2 runs (10 atoms, 256 k-points, 1,176-point k-mesh for the density of states): 54 to 75 s each on 16 vCPUs (Intel Xeon).", "Of these, the runs added for the analysis of the shells (methods run: r²SCAN+rVV10) used 20 vCPU-minutes.", "Of these, the runs added for the analysis of the Fermi level (methods run: r²SCAN+rVV10) used 14 vCPU-minutes.", "A calculation may also rest on runs that weren't added for it."]}}